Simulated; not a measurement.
{"formula": "InAl(BO3)2", "space_group": "R-3", "property": "lattice thermal conductivity", "of": {"temperature_K": 300}, "method": {"name": "the phonons' Boltzmann equation with three-phonon, four-phonon and isotope scattering, and wave-like tunnelling between branches, on forces from r²SCAN", "program": "The DFT code, phono3py 4.13 and FourPhonon 1.3, with our own scripts for the force constants", "known_error": "In our test of r²SCAN near 300 K on 44 crystals that are bonded in three dimensions, it lay typically 13% above single crystals' measured values and 50% above polycrystals', and one in ten was off by a factor of 2."}, "notes": ["In and Al are ordered here on sites with like surroundings, over which a real sample may mix them at random. The conductivity is the ordered model's. Scattering by disorder is left out, so the disordered alloy's may be several times lower, above all where it mixes unlike masses.", "The conductivity is a mean over directions, for the perfect lattice as it is at 0 K, whether or not that survives to this temperature.", "The force constants were fitted to the forces in 142 randomly displaced supercells, with Born charges found by perturbation theory with r²SCAN.", "The strongest bonds set the cubic forces' share, which says little of a loosely held atom.", "The carriers' medians are weighted by the heat that each mode carries, and that of the free path needn't be the product of the other two. These medians follow whichever modes still carry the heat, so more scattering can raise them.", "Branches are counted from the lowest at each wavevector.", "The phonons' mesh has 1,089 wavevectors, and a listed mode's share of the heat is that of all its equivalent wavevectors together. The modes nearest Γ also stand for the longer waves that the mesh misses, so their shares, and those of the lowest frequencies, depend on the mesh.", "Tunnelling between branches is in the conductivity, and is left out of the shares of the heat and of the medians.", "The grains' walls are taken to scatter every phonon. The values by axis within one grain include tunnelling.", "Wavevectors q are in the reciprocal axes of the conventional cell.", "The remaining notes are on the crystal's structure and ground state.", "The gap in r²SCAN is typically 20 to 30% too narrow, by our tests."], "structure": {"cell": {"a": 4.647, "c": 14.637}, "sites": [["In", "3a", 0, 0, 0], ["Al", "3b", 0, 0, 0.5], ["B", "6c", 0, 0, 0.2421], ["O", "18f", 0.0233, 0.387, 0.9103]], "relaxed_in": "r²SCAN", "starting_structure": "a calculated one, made by putting other elements into a structure from the Materials Project or the Crystallography Open Database and relaxing it with the learned potential PET-OMat"}, "values": {"conductivity_W_per_m_K": 19, "conductivity_by_axis_W_per_m_K": {"a": 20, "b": 20, "c": 17}, "isotopically_pure_conductivity_W_per_m_K": 19, "conductivity_in_100_nm_grains_W_per_m_K": 11, "conductivity_by_axis_within_one_100_nm_grain_W_per_m_K": {"a": 12, "b": 12, "c": 7.8}, "frequency_below_which_heat_is_carried_in_100_nm_grains_cm-1": {"50%": 129, "90%": 353}, "percent_of_heat_by_the_lowest_three_branches_in_100_nm_grains": 58, "lattice_thermal_diffusivity_mm2_per_s": 7.0, "isochoric_heat_capacity_MJ_per_m3_K": 2.7, "heat_carriers": {"median_free_path_nm": 73, "median_speed_km_per_s": 4.2, "median_lifetime_ps": 15, "percent_of_heat_capacity_that_carries_half_the_heat": 0.93}, "frequency_below_which_heat_is_carried_cm-1": {"50%": 91, "90%": 305}, "percent_of_heat_by_frequency_cm-1": {"0 to 50": 14, "50 to 100": 39, "100 to 150": 21, "150 to 200": 3, "200 to 250": 8, "250 to 300": 4, "300 to 350": 5, "350 to 400": 2, "over 400": 3}, "percent_of_heat_by_branch": {"1": 25, "2": 24, "3": 26, "4": 4, "5": 4, "6": 4, "7 to 30": 12}, "modes_that_carry_the_most_heat": [{"branch": 3, "at": "q = (1/11, 0, 0)", "equivalent_wavevectors": 6, "frequency_cm-1": 70, "speed_km_per_s": 8.9, "lifetime_ps": 32, "percent_of_heat": 6.0}, {"branch": 3, "at": "q = (0, 0, 1/3)", "equivalent_wavevectors": 2, "frequency_cm-1": 55, "speed_km_per_s": 7.1, "lifetime_ps": 120, "percent_of_heat": 5.6}, {"branch": 2, "at": "q = (1/11, 0, 0)", "equivalent_wavevectors": 6, "frequency_cm-1": 41, "speed_km_per_s": 5.5, "lifetime_ps": 57, "percent_of_heat": 4.0}, {"branch": 2, "at": "q = (1/11, 0, 1/3)", "equivalent_wavevectors": 6, "frequency_cm-1": 49, "speed_km_per_s": 4.5, "lifetime_ps": 84, "percent_of_heat": 3.6}, {"branch": 3, "at": "q = (0, 1/11, 1/3)", "equivalent_wavevectors": 6, "frequency_cm-1": 83, "speed_km_per_s": 7.6, "lifetime_ps": 23, "percent_of_heat": 2.8}, {"branch": 1, "at": "q = (0, 1/11, 1/3)", "equivalent_wavevectors": 6, "frequency_cm-1": 50, "speed_km_per_s": 4.6, "lifetime_ps": 62, "percent_of_heat": 2.7}, {"branch": 1, "at": "q = (1/11, 0, 1/3)", "equivalent_wavevectors": 6, "frequency_cm-1": 46, "speed_km_per_s": 4.5, "lifetime_ps": 61, "percent_of_heat": 2.6}, {"branch": 1, "at": "q = (1/11, 0, 0)", "equivalent_wavevectors": 6, "frequency_cm-1": 31, "speed_km_per_s": 4.2, "lifetime_ps": 56, "percent_of_heat": 2.3}], "heat_capacity_weighted_anharmonic_linewidth_percent_of_frequency": 0.8, "cubic_forces_at_classical_thermal_displacements_percent_of_harmonic": 12, "four_phonon_percent_of_heat_carrying_phonons_scattering": 3, "tunnelling_percent_of_conductivity": 2}, "ground_state": {"method": "r²SCAN", "program": "dft", "energy_above_hull_meV_per_atom": 0, "magnetic_order": "none"}, "notes_on_the_results": {"notes": ["The conductivity would be 3% higher without four-phonon scattering, and unchanged in the relaxation-time approximation.", "Our own correction for the longest sound waves, which phono3py's mesh samples poorly, gives 14% of the conductivity.", "By the fitted force constants, the lowest optical mode at Γ is 200 cm⁻¹, moving the atoms mostly perpendicular to c, with 47% of its kinetic energy on In and 41% on O; and the lowest mode of the waves that double the cell, at q = (0, 0, 3/2), is 124 cm⁻¹, moving the atoms mostly perpendicular to c, with 85% of its kinetic energy on In and 13% on O. A mode can be low because its atoms are heavy, so these shares needn't show which atom is held most loosely.", "A separate calculation of its harmonic spectrum, by frozen waves, found no imaginary mode at its own wavevectors."]}, "run_times": {"this_property": ["Drawing of randomly displaced supercells: 2 s on 4 vCPUs (AMD EPYC).", "r²SCAN single point, 146 runs: from 7 s (30 atoms, 9 k-points) to 22 s (50 atoms, 12 k-points) on 4 vCPUs (AMD EPYC), summing to 33 min.", "r²SCAN DFPT permittivity and Born charges with their ground state (10 atoms, 100 k-points, further k-points of its own for the field's response): 5 s on 16 vCPUs (AMD EPYC).", "phono3py and FourPhonon, phonon Boltzmann transport with three-phonon scattering and randomly sampled four-phonon processes, after a fit of force constants to given forces (10 atoms, 1,089 three-phonon q-points): 3.8 min on 16 vCPUs (Intel Xeon).", "Together these used 3.2 vCPU-hours."]}}